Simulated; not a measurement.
{"formula": "CsGeB3O7", "space_group": "Pna2_1", "property": "relaxed structure and ground state", "method": {"name": "rVV10", "program": "VASP 6.6.1", "in_general": "The crystal is relaxed with density functional theory in VASP, a plane-wave PAW code, using rVV10, a nonlocal van der Waals functional, with spin. DFT starts from a learned potential's guess (PET-MAD or PET-OMat) where that lies near the starting structure, and from the starting structure too where the guess goes far. A few collinear magnetic orders are tried wherever a moment survives, and the relaxation keeps the starting symmetry unless such an order lowers it. All this is at 0 K, for perfectly ordered crystals, without zero-point energy, spin–orbit coupling or a Hubbard U. VASP gives the energies, forces and stresses, and our own optimiser moves the atoms and the cell, with the stress corrected for the finite cutoff."}, "values": {"volume_Å3_per_atom": 13.78, "density_g_per_cm3": 3.52, "formation_energy_eV_per_atom": -2.327, "band_gap_eV": 4.29, "least_direct_gap_eV": 4.29, "magnetic_order": "none"}, "structure": {"cell": {"a": 9.607, "b": 9.744, "c": 7.064}, "sites": [["Cs", "4a", 0.0028, 0.1711, 0], ["Ge", "4a", 0.2307, 0.3928, 0.4874], ["B", "4a", 0.0356, 0.722, 0.9514], ["B", "4a", 0.1496, 0.5696, 0.1929], ["B", "4a", 0.1742, 0.5116, 0.8628], ["O", "4a", 0.068, 0.6783, 0.1471], ["O", "4a", 0.0906, 0.6175, 0.812], ["O", "4a", 0.0972, 0.8584, 0.9123], ["O", "4a", 0.1156, 0.2586, 0.4259], ["O", "4a", 0.184, 0.5549, 0.3824], ["O", "4a", 0.2007, 0.4803, 0.0551], ["O", "4a", 0.2402, 0.4231, 0.7391]], "relaxed_in": "rVV10", "starting_structure": "a measured one from the Crystallography Open Database", "before_relaxation": {"space_group": "Pna2_1", "cell": {"a": 9.542, "b": 9.823, "c": 7.009}, "sites": [["Cs", "4a", 0.0035, 0.173, 0], ["Ge", "4a", 0.2301, 0.3904, 0.4883], ["B", "4a", 0.0394, 0.7178, 0.9548], ["B", "4a", 0.1524, 0.5646, 0.1914], ["B", "4a", 0.1749, 0.5109, 0.8611], ["O", "4a", 0.0742, 0.6744, 0.1482], ["O", "4a", 0.0919, 0.6163, 0.8131], ["O", "4a", 0.1014, 0.8522, 0.9145], ["O", "4a", 0.1125, 0.2635, 0.432], ["O", "4a", 0.1875, 0.5469, 0.3796], ["O", "4a", 0.2008, 0.4781, 0.0514], ["O", "4a", 0.2386, 0.4247, 0.7342]]}}, "measured": ["Measured at an unlisted temperature: a = 9.542 Å, b = 9.823 Å and c = 7.009 Å (Kong et al., Inorganic Chemistry, 2008; COD 4306484). The relaxed volume is 0.7% larger. In the measured cell, the relaxed fractional coordinates put every atom within 0.09 Å of its measured place."], "notes_on_the_results": {"notes": ["Relaxed CsGeB₃O₇: space group Pna2_1, 48 atoms in the primitive cell, 13.78 Å³ per atom, 3.52 g/cm³", "Neighbours: Cs has 12 O at 2.97 to 3.84 Å and 1 Ge at 3.73 Å [3 more O at 4.27 to 4.37 Å]. Ge has 4 O (2 at 1.77 and 2 at 1.80 Å) [GeO₄ tetrahedron, angles 106 to 113°]. B1 has 4 O (3 at 1.48 and 1 at 1.51 Å). B2 and B3 have 3 O at 1.36 to 1.42 Å. O1 and O2 have 2 B at 1.36 to 1.51 Å (123 to 125° apart) and 1 Cs at 2.97 to 3.15 Å. O3 and O5 have 1 B at 1.39 to 1.48 Å, 1 Ge at 1.77 to 1.80 Å (B–O–Ge 119 to 123°) and 2 Cs at 3.08 to 3.32 Å. O4 has 1 B at 1.48 Å, 1 Ge at 1.77 Å (B–O–Ge 119°) and 1 Cs at 3.31 Å. O6 has 2 B at 1.39 and 1.42 Å (118° apart) and 2 Cs at 3.28 and 3.58 Å. O7 has 1 B at 1.38 Å, 1 Ge at 1.80 Å (B–O–Ge 135°) and 3 Cs (1 at 3.26, 1 at 3.83 and 1 at 3.84 Å). The shortest Cs–B distance is 3.37 Å.", "Formation energy: −2.327 eV per atom, from bcc Cs (space group Im-3m), Ge (space group Fd-3m), α-rhombohedral B (space group R-3m) and O₂ molecules.", "Magnetism: no moments survive from a start with parallel spins.", "Band gap (rVV10): 4.29 eV, direct, at Γ."]}, "run_times": {"this_calculation": ["The learned potential PET-MAD, first guess at the structure, which DFT may not use (48 atoms): 22 s on 4 vCPUs (AMD EPYC).", "VASP, rVV10 single point, 2 runs (48 atoms): 4.4 min (12 k-points, spin-polarised, light settings) and 7.9 min (45 k-points) on 32 vCPUs (AMD EPYC).", "The learned potential PET-OMat, finite-difference Hessian to precondition DFT's relaxation (48 atoms): 12 s on 4 vCPUs (AMD EPYC).", "VASP, rVV10 relaxation (48 atoms, 12 k-points, 4 steps): 11 min on 32 vCPUs (AMD EPYC).", "VASP, rVV10 single point with band energies (48 atoms, 16 k-points, bands at 51 k-points): 21 min on 32 vCPUs (Intel Xeon).", "Together these used 24 vCPU-hours."]}}